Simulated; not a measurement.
{"fragment": "AlH(iPr-amd)", "formula": "AlC8H18N2", "abbreviations": {"iPr-amd": "N,N'-diisopropylacetamidinate, C8H17N2"}, "face": "NiAl(110)", "about": "Part of a network of reactions for the thermal atomic layer deposition of NiAl on itself. The slab was cut from the crystal at rev-vdW-DF2's lattice (a = 2.881 Å), and is 6.2 Å thick, with its lowest 50% of atoms held and Al and Ni outermost. In rev-vdW-DF2 it had the lowest surface energy of 8 endings of 5 low-index faces that aren't polar, each in its smallest cell, at chemical potentials midway between those of the film's equilibria with its two neighbouring solids. In rev-vdW-DF2's tests of this slab with Cl, CO and an adatom, a finer k-mesh than the energies' moved an energy of adsorption by up to 0.02 eV (1.2%), a wider cell (where the site was the same) by 0.01 eV (1.1%), and more held layers by 0.04 eV (2.9%), where the percentages are of those energies' mean size.", "method": "Plane-wave PAW DFT. rev-vdW-DF2 made the structures and vibrations, from starts that learned potentials proposed, and r²SCAN+rVV10, optB88-vdW and RPBE are single points on those structures. optB88-vdW is close kin to rev-vdW-DF2, so their agreement shows little, and RPBE has no dispersion, so it binds large fragments too weakly. A star marks what is adsorbed. Each fragment is alone in its cell on a clean face, where a film that grows is crowded and rough. Energies are electronic, with no zero-point energy unless they say so. The slab is Al56Ni56, with its lowest 56 atoms held, in a cell of 1.64 nm² by 25 Å, with a dipole correction. Its k-mesh is 2×2 shifted for structures and 3×3 for energies, which are extrapolated from a Gaussian smearing of 0.2 eV. Each energy had a search for lower electronic states. rev-vdW-DF2's also tested for a magnet, and the other methods have spin only where it found one. Free molecules and solids were relaxed in rev-vdW-DF2 too, in cells and meshes of their own, and each method has one cutoff for them and the slab. Atoms count as bonded within 1.22 times the sum of their covalent radii plus 0.1 Å, and hollows of different stacking aren't told apart. Wavenumbers are with the slab held still, so by the reduced mass the stretch of a bond to one of its atoms is too low, by up to about half where that atom is much the lighter.", "search": "The learned potential PET-MAD relaxed 112 starts, which were made by docking it at random sites. It then tried 96 changes to the lowest. Another learned potential relaxed 144 more starts. DFT relaxed 4 of the proposed structures.", "known_errors": ["Against 9 binding energies of H, O and small molecules on Ru, Rh and Ir, derived from measurements, the mean absolute error was 0.33 eV (29% of the mean size) in rev-vdW-DF2, 0.49 (43%) in r²SCAN+rVV10, 0.33 (29%) in optB88-vdW and 0.29 (25%) in RPBE. In rev-vdW-DF2, all of them were too strong. RPBE's error is mostly that of NH₃ and two alkanes, which it binds too weakly or not at all. In rev-vdW-DF2, 7 differences between them of over 0.2 eV (0.61 on average) were 25% off, and 100% had the right sign. So rev-vdW-DF2 missed our pass mark (0.2 eV and 25%, with differences under 50% off and 85% right in sign). Trends between faces are barely tested. No measured case had a halogen, a precursor or a large ligand, or was on Mo or a compound.", "In all 26 whole reactions that were checked against tabulated enthalpies (of metal halides, carbonyls and RuO₄), all four methods put the way from the gaseous precursor to the film too far uphill, by a mean 1.6 to 1.9 eV a molecule (47% to 57% of the mean size). Their spread doesn't show this error, and how it's shared among the steps is unknown.", "A random 75 early fragments were searched again, about three times as hard and from another seed. In rev-vdW-DF2 that found a state over 0.1 eV lower (3% of a mean formation energy) in 6 of them, by at most 0.8 eV. The larger ones among them had had about 50 to 65 starts on PET-MAD, where later ones have 112."], "first_starts_that_became_something_else_on_PET-MAD": {"Al(iPr-amd)* + H*": 22}, "formation_energy_eV": {"reaction": "Al(solid) + 8 CH4(g) + 2 NH3(g) → AlH(iPr-amd)* + 10 H2(g)", "rev-vdW-DF2": 4.06, "r²SCAN+rVV10": 4.68, "optB88-vdW": 3.8, "RPBE": 6.86, "range": "3.06 eV, 63% of their mean size (0.88 eV without RPBE)", "signs": "agree"}, "in_rev-vdW-DF2": {"bonded": "Al to 2 Al and 2 Ni; H to 1 Ni", "bonds_to_the_slab_Å": {"Al1–Ni(s)": [2.38, 2.43], "Al1–Al(s)": [2.89, 2.9], "H29–Ni(s)": [1.55]}, "own_bonds_Å": {"Al1–C6": 2.35, "C2–C6": 1.5, "Al1–N7": 1.92, "C6–N7": 1.34, "N7–C8": 1.46, "C8–C10": 1.53, "C8–C14": 1.53, "Al1–N18": 1.93, "C6–N18": 1.34, "N18–C19": 1.46, "C19–C21": 1.53, "C19–C25": 1.53, "Al1–H29": 1.88}, "bader_charge_e": 0.7, "bader_charges_e": {"Al1": 2.04, "C2": 0.02, "C6": 0.97, "N7": -1.37, "C8": 0.37, "C10": 0.02, "C14": 0.02, "N18": -1.36, "C19": 0.39, "C21": 0.02, "C25": 0.02}, "work_function_eV": {"clean": 4.87, "with_it": 3.8}, "d_band_centre_of_the_bonded_atoms_when_clean_eV": -1.54, "largest_move_of_a_slab_atom_Å": 0.23, "wavenumbers_cm-1": "25 31 40 51 64 74 80 93 99 115 160 179 212 217 232 235 242 267 274 289 311 376 406 414 431 466 500 537 568 668 790 823 855 864 899 900 913 921 922 1003 1011 1074 1106 1117 1121 1149 1159 1240 1296 1309 1336 1344 1347 1348 1355 1368 1368 1411 1423 1426 1430 1432 1442 1442 1444 1450 1450 1460 1495 1619 2858 2919 2924 2929 2936 2940 2956 2990 2997 3003 3006 3007 3009 3010 3011 3012 3092", "poses_and_their_eV_above_it_on_the_structures_mesh": [["Al to 2 Al and 2 Ni; H to 1 Ni", 0.0], ["Al to 2 Al and 2 Ni; H to 1 Ni", 0.02]], "structure_Å": "Al1 0.00 0.00 1.87; C2 0.56 -0.12 5.68; H3 1.25 -0.91 5.98; H4 0.96 0.85 6.02; H5 -0.40 -0.28 6.19; C6 0.35 -0.09 4.19; N7 0.92 -0.91 3.30; C8 1.92 -1.96 3.49; H9 2.15 -2.31 2.47; C10 3.25 -1.44 4.06; H11 3.17 -1.14 5.11; H12 3.60 -0.58 3.48; H13 4.01 -2.23 3.99; C14 1.36 -3.18 4.24; H15 0.44 -3.53 3.75; H16 2.10 -4.00 4.21; H17 1.14 -2.96 5.29; N18 -0.46 0.78 3.57; C19 -1.27 1.80 4.23; H20 -1.19 1.65 5.33; C21 -2.74 1.65 3.84; H22 -2.86 1.81 2.75; H23 -3.36 2.39 4.36; H24 -3.11 0.64 4.08; C25 -0.74 3.20 3.90; H26 0.32 3.30 4.18; H27 -0.83 3.39 2.82; H28 -1.32 3.97 4.43; H29 -1.51 -1.07 1.55; Al(s) -1.32 1.68 -0.09; Al(s) 1.11 -1.77 -0.12; Ni(s) 1.03 0.77 -0.13; Ni(s) -1.30 -0.89 0.03"}, "run_times": ["a search for a fragment's poses with the learned potential PET-MAD (141 atoms): 1,159 s on 16 vCPUs (AMD EPYC).", "relaxations with a learned potential, and not DFT (141 atoms): 23 s on one shared H100.", "rev-vdW-DF2 relaxation of a slab, 5 runs (112 to 141 atoms): 39 to 1,734 s each on 16 vCPUs (AMD EPYC, Intel Xeon).", "rev-vdW-DF2 single point on a slab, with a search for lower electronic states, 3 runs (112 to 141 atoms): 30 to 520 s each on 16 vCPUs (AMD EPYC, Intel Xeon).", "r²SCAN+rVV10 single point on a slab, with a search for lower electronic states, 2 runs (112 to 141 atoms): 181 to 236 s each on 16 vCPUs (AMD EPYC).", "optB88-vdW single point on a slab, with a search for lower electronic states, 2 runs (112 to 141 atoms): 49 to 116 s each on 16 vCPUs (AMD EPYC, Intel Xeon).", "RPBE single point on a slab, with a search for lower electronic states, 2 runs (112 to 141 atoms): 39 to 88 s each on 16 vCPUs (AMD EPYC, Intel Xeon).", "rev-vdW-DF2 force constants of an adsorbate by finite differences in the DFT code, 5 runs (141 atoms): 955 to 2,024 s each on 16 vCPUs (AMD EPYC, Intel Xeon)."]}